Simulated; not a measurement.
{"subject": "Diffusion of one Ru adatom on Ag(111) under 3% of biaxial compression", "series": ["Adatoms on Ag(111) under 3% of biaxial compression, in which the adatom changes", "Ru adatoms on Ag(111), under strain, in which the biaxial strain changes"], "substrate": "The cell has Ag₆₄ and one adatom, in 11.19 × 11.19 Å at 60°, and is 22.6 Å high. It was cut from the fcc crystal (a = 4.077 Å in r²SCAN+rVV10), with close-packed rows along x, and its lowest 32 atoms are held. The clean slab was relaxed in each semilocal method, also from one random shake, which found nothing lower by over 0.02 eV. No other reconstruction was tried, whatever the real face does.", "method": {"r²SCAN+rVV10": "Plane-wave PAW in the DFT code, with a cutoff of 450 eV (the middle of a smooth one), 3 × 3 k-points centred on Γ, Gaussian smearing of 0.15 eV extrapolated to zero, and a dipole correction. Spin is collinear, with a free moment. Each site and saddle is converged to 0.03 eV/Å on DFT's own forces, and each saddle's DFT curvature along its path is negative or nearly zero, unless a doubt says otherwise. Forces had an SCF tolerance of 1e-6 eV an atom, which is looser than the default. Each energy had the default, and the program's search for lower electronic states.", "PBEsol": "Converged in the same way at its own lattice constant (-0.6%), with a cutoff of 420 eV. Its points began at r²SCAN+rVV10's, and it had no search of its own for other sites or paths.", "RPBE": "Converged in the same way at its own lattice constant (+3.3%), with a cutoff of 420 eV. r²SCAN+rVV10's points didn't give its barriers, so it had a search of its own, from those paths.", "search": "The learned potential PET-MAD-S v1.6.0 and then PET-OMat-S v1.0.0, corrected to this case's 17 r²SCAN+rVV10 points, proposed the structures. From 6 unlike places it found 3 sites and traced 2 paths between sites, and 6 exchanges with one surface atom, of which DFT followed the lowest if it came within about 0.6 eV of the hops. Every energy here is DFT's, but which sites a saddle joins, and the stability of each point in other directions, rest on that corrected potential. An exchange that DFT didn't follow can still end far below the adatom's lowest site.", "left_out": "The energies have no zero-point or thermal part, and no spin–orbit coupling. The cell is neutral, and the surface has no defects but those named."}, "known_errors": ["No measurement on a strained, capped, alloyed or partly covered metal was compared. Against 87 measured barriers on flat faces, mostly of metals, r²SCAN+rVV10's median error is 26% (0.08 eV), more often too high than too low, which misses our mark of 20%. Between cases that share an adatom or a substrate and differ by over 0.1 eV, it has the right order in 169 of 186 pairs, with a mean error of 47% of the mean difference. The measurements have errors too, and those of different laboratories sometimes differ severalfold. On the 67 that all three have, the median errors are 25% in r²SCAN+rVV10, 26% in PBEsol and 19% in RPBE.", "Against 26 measured adsorption energies of metal atoms, nearly all on metals, r²SCAN+rVV10's median error is 26% (0.53 eV; always guessing the measured median gives 15%), and it binds too strongly in 21. That misses our mark of 10%.", "A harder search from other starts, begun on another potential, was made for 24 random cases of this sort. It changed none of 31 barriers by over 0.03 eV, and 2 more had a value in only one of the searches. Rearranged structures are only met by chance, and it met one over 0.1 eV below the usual search's lowest in 1 of those cases. In one its lowest site was 1.6 eV (20%) higher.", "In 15 random cases on flat metals, two more layers with a finer k-mesh and more vacuum changed barriers by a mean of 0.01 eV (2% of their mean size) and at most 0.03 eV, and adsorption energies by a mean of 0.04 eV (1% or less of their mean size) and at most 0.14 eV. In 1 case the larger cell gave no barrier. In one more the two cells' lowest sites were unlike structures, 2.8 eV apart.", "In 11 random cases on flat metals, a wider cell changed barriers by a mean of 0.01 eV (3% of their mean size) and at most 0.07 eV, and adsorption energies by a mean of 0.04 eV (1% of their mean size) and at most 0.11 eV. In one more the two cells' lowest sites were unlike structures, 1.1 eV apart."], "meanings": "An adsorption energy is from the clean slab and the free atom, and is negative where the atom binds. A barrier for hopping is the highest saddle on the lowest route that was found from the adatom's lowest site to a copy of it, less that site's energy. A structure counts as rearranged, and not as a site, if an atom of the slab has left its place, or if the adatom lies over 2 Å below where it would touch the slab from above (by covalent radii).", "energies_eV": {"barrier for hopping, in the easiest direction": {"r²SCAN+rVV10": 0.018, "PBEsol": 0.027, "RPBE": 0.044}, "adsorption energy": {"r²SCAN+rVV10": -2.543, "PBEsol": -2.978, "RPBE": -1.908}}, "agreement_between_methods": ["The barrier for hopping spans 0.026 eV among these 3 methods, or 88% of their mean size.", "The adsorption energy spans 1.070 eV among these 3 methods, or 43% of their mean size.", "They agree on the sign of each energy that more than one of them gives."], "rates_per_second": {"about": "At 25, 100, 250 and 400 °C, for crossing one copy of that saddle from the site that its barrier counts from, by transition-state theory with no tunnelling or recrossing. Every method takes r²SCAN+rVV10's prefactors, which treat the adatom alone, on a held slab, as a quantum harmonic oscillator. The prefactors haven't been checked against measurements, and an error of 0.1 eV in a barrier changes a rate 49-fold at 25 °C and 5.6-fold at 400 °C.", "hopping, in the easiest direction": {"prefactor": "1.6e12, 1.6e12, 1.6e12, 1.6e12 (from vibrations of 2.0, 2.0 and 4.2 THz at the site, and 2.5 and 4.2 THz across the saddle)", "note": "The barrier is under 3 kT from 25 °C in r²SCAN+rVV10, PBEsol and RPBE. The motion is then no longer by separate hops, and the rate is only a scale.", "r²SCAN+rVV10": "8.1e11, 9.3e11, 1.1e12, 1.2e12", "PBEsol": "5.7e11, 7.0e11, 8.9e11, 1.0e12", "RPBE": "2.9e11, 4.1e11, 6.1e11, 7.6e11", "fastest_over_slowest": "2.8, 2.2, 1.8, 1.6"}}, "routes_in_r²SCAN+rVV10": {"barrier for hopping, in the easiest direction": "Routes of this height span the whole plane. On the corrected potential one of them has 4 moves, of 0.7, 0.9, 0.9 and 0.7 Å, and advances by (-1.4, -2.4) Å."}, "sites_and_saddles_in_r²SCAN+rVV10": {"lowest site": {"place": "an fcc hollow (above no atom of the second layer)", "nearest_neighbours_A": "3 Ag at 2.68", "height_over_the_clean_slab's_outermost_atom_A": 2.05, "most_displaced_atom_of_the_slab": "Ag, by 0.07 Å", "adatom's_Bader_charge_e": 0.17, "adatom's_Hirshfeld_moment_muB": 2.84, "cell's_moment_muB": 2.87, "change_in_the_work_function_eV": -0.39, "atoms_around_the_adatom_A": "Ru 0.00 0.00 0.00; Ag -1.43 -0.83 -2.11; Ag 0.01 1.66 -2.11; Ag 1.44 -0.83 -2.11; Ag -2.78 1.61 -2.01; Ag 0.01 -3.22 -2.01; Ag 2.80 1.61 -2.01"}, "saddle of the hop": {"energy_over_the_lowest_site_eV": 0.018, "place": "0.4 Å from an hcp hollow (above an atom of the second layer)", "nearest_neighbours_A": "2 Ag at 2.65, 1 Ag at 2.79", "height_over_the_clean_slab's_outermost_atom_A": 2.05, "most_displaced_atom_of_the_slab": "Ag, by 0.13 Å", "adatom's_Bader_charge_e": 0.17, "adatom's_Hirshfeld_moment_muB": 2.82, "cell's_moment_muB": 2.81, "change_in_the_work_function_eV": -0.39, "adatom's_rough_share_of_the_motion_along_the_path": 0.79, "atoms_around_the_adatom_A": "Ru 0.00 0.00 0.00; Ag -1.11 1.05 -2.16; Ag 0.36 -1.48 -2.16; Ag 1.72 0.99 -1.96; Ag -2.42 -1.40 -1.93; Ag 3.14 -1.43 -2.02; Ag 0.33 3.43 -2.02"}, "other site 1": {"energy_over_the_lowest_site_eV": 0.009, "place": "a bridge", "nearest_neighbours_A": "2 Ag at 2.63, 1 Ag at 2.95, 1 Ag at 3.02", "height_over_the_clean_slab's_outermost_atom_A": 2.02, "most_displaced_atom_of_the_slab": "Ag, by 0.21 Å", "adatom's_Bader_charge_e": 0.15, "adatom's_Hirshfeld_moment_muB": 2.75, "cell's_moment_muB": 2.7, "change_in_the_work_function_eV": -0.37, "atoms_around_the_adatom_A": "Ru 0.00 0.00 0.00; Ag 0.80 -1.25 -2.17; Ag -0.68 1.32 -2.17; Ag -1.99 -1.15 -1.84; Ag 2.09 1.21 -1.81; Ag -0.65 -3.61 -2.00; Ag -3.46 1.24 -2.00"}, "other site 2": {"energy_over_the_lowest_site_eV": 0.009, "place": "an hcp hollow (above an atom of the second layer)", "nearest_neighbours_A": "2 Ag at 2.68, 1 Ag at 2.69", "height_over_the_clean_slab's_outermost_atom_A": 2.06, "most_displaced_atom_of_the_slab": "Ag, by 0.07 Å", "adatom's_Bader_charge_e": 0.17, "adatom's_Hirshfeld_moment_muB": 2.85, "cell's_moment_muB": 2.85, "change_in_the_work_function_eV": -0.39, "atoms_around_the_adatom_A": "Ru 0.00 0.00 0.00; Ag 1.43 0.81 -2.12; Ag -1.43 0.81 -2.12; Ag 0.00 -1.67 -2.11; Ag 0.00 3.20 -2.02; Ag 2.79 -1.63 -2.02; Ag -2.79 -1.63 -2.02"}}, "in_the_other_searches": {"RPBE": {"lowest site": {"place": "a bridge", "nearest_neighbours_A": "2 Ag at 2.67, 1 Ag at 2.96, 1 Ag at 3.01", "size_of_the_adatom's_moment_muB": 2.51}, "saddle of the easiest hop": {"place": "an hcp hollow (above an atom of the second layer)", "nearest_neighbours_A": "2 Ag at 2.71, 1 Ag at 2.72", "size_of_the_adatom's_moment_muB": 2.59}}}, "clean_surface": {"work_function_eV": {"r²SCAN+rVV10": 4.52, "PBEsol": 4.64, "RPBE": 4.24}, "top_layer's_d_band_centre_from_the_Fermi_level_eV": {"r²SCAN+rVV10": {"Ag": -4.57}}}, "free_atom": {"moment_muB": {"r²SCAN+rVV10": 4.0, "PBEsol": 4.0, "RPBE": 4.0}}, "run_times": ["r²SCAN+rVV10 relaxation of a bulk metal in the DFT code (1 atoms): 8 s on 8 vCPUs (AMD EPYC).", "r²SCAN+rVV10 relaxation of a clean slab (64 atoms): 320 s on 16 vCPUs (AMD EPYC).", "search for sites and paths on the learned potential PET-MAD-S v1.6.0 (65 atoms): 364 s on 8 vCPUs (AMD EPYC).", "r²SCAN+rVV10 single points that steer the search in the DFT code, 5 runs (65 atoms): 14 to 28 s each on one H100.", "search for sites and paths on the learned potential PET-OMat-S v1.0.0, corrected to the DFT points so far, 6 runs (65 atoms): 81 to 338 s each on 8 vCPUs (AMD EPYC, Intel Xeon).", "r²SCAN+rVV10 points that settle a minimum, and its search for lower states, in the DFT code, 3 runs (65 atoms): 34 to 38 s each on one H100.", "r²SCAN+rVV10 points that settle a saddle, and its search for lower states, in the DFT code, 2 runs (65 atoms): 43 to 57 s each on one H100.", "r²SCAN+rVV10 single point of a clean slab, with the search for lower states, in the DFT code (64 atoms): 484 s on 16 vCPUs (AMD EPYC).", "r²SCAN+rVV10 states of a free atom in the DFT code (1 atoms): 40 s on 8 vCPUs (AMD EPYC).", "r²SCAN+rVV10 single points for the adatom's vibrations in the DFT code, 2 runs (65 atoms): 38 to 40 s each on one H100.", "PBEsol relaxation of a bulk metal in the DFT code (1 atoms): 8 s on 8 vCPUs (AMD EPYC).", "PBEsol relaxation of a clean slab, 2 runs (64 atoms): 29 to 242 s each on 16 vCPUs (AMD EPYC, Intel Xeon).", "PBEsol single point of a clean slab, with the search for lower states, in the DFT code (64 atoms): 573 s on 16 vCPUs (Intel Xeon).", "PBEsol states of a free atom in the DFT code (1 atoms): 14 s on 8 vCPUs (AMD EPYC).", "PBEsol points that settle a minimum, and its search for lower states, in the DFT code, 3 runs (65 atoms): 39 to 42 s each on one H100.", "PBEsol points that settle a saddle, and its search for lower states, in the DFT code, 2 runs (65 atoms): 29 to 51 s each on one H100.", "RPBE relaxation of a bulk metal in the DFT code (1 atoms): 8 s on 8 vCPUs (AMD EPYC).", "RPBE relaxation of a clean slab, 2 runs (64 atoms): 37 to 377 s each on 16 vCPUs (AMD EPYC 9755, Intel Xeon).", "RPBE single point of a clean slab, with the search for lower states, in the DFT code (64 atoms): 329 s on 16 vCPUs (AMD EPYC).", "RPBE states of a free atom in the DFT code (1 atoms): 16 s on 8 vCPUs (AMD EPYC).", "RPBE points that settle a minimum, and its search for lower states, in the DFT code, 3 runs (65 atoms): 30 to 41 s each on one H100.", "RPBE points that settle a saddle, and its search for lower states, in the DFT code, 2 runs (65 atoms): 62 to 85 s each on one H100.", "RPBE single points that steer the search in the DFT code (65 atoms): 11 s on one H100."]}